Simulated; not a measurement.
{"formula": "ScAlCO", "space_group": "P6_3mc", "property": "self-trapping of a carrier as a small polaron", "of": {"carrier": "hole"}, "method": {"name": "r²SCAN supercell at one k-point, searched from several distortions in PBEsol, with the carrier's self-interaction avoided by taking its energy from an orbital of the distorted, neutral cell and its forces from a run with a twentieth of it", "program": "VASP 6.6.1, with our DFT code for the permittivities", "known_error": "In 34 cases in oxides and halides, of which only three were free holes, it agreed with measurement on whether a carrier traps itself."}, "notes": ["A starting distortion around a single atom was calculated for C, Sc and O, and for no other element.", "The remaining notes are on the crystal's structure and ground state.", "The gap in r²SCAN is typically 20 to 30% too narrow, by our tests."], "structure": {"cell": {"a": 3.245, "c": 10.177}, "sites": [["Sc", "2b", "1/3", "2/3", 0], ["Al", "2a", 0, 0, 0.2167], ["C", "2b", "1/3", "2/3", 0.6381], ["O", "2a", 0, 0, 0.3932]], "relaxed_in": "r²SCAN", "starting_structure": "a calculated one from the Materials Project"}, "values": {"trapping_energy_eV": 0.0}, "ground_state": {"method": "r²SCAN", "program": "our DFT code", "energy_above_hull_meV_per_atom": 0, "magnetic_order": "none"}, "notes_on_the_results": {"notes": ["The supercell has 72 atoms, and its images lie 9.7 Å apart. In that cell, at one mean-value k-point, away from Γ, VASP relaxed three starting distortions with PBEsol, in which none bound the hole, and then the likeliest of them with r²SCAN. In r²SCAN, at that k-point, the undistorted cell's highest filled orbital is 64% on C, 22% on Sc, 9% on O and 5% on Al, counting only what lies within spheres about the atoms.", "No self-trapped hole was found. From the likeliest starting structure it spread too far to count as localised in both functionals, even when the forces that it exerts on the atoms were artificially increased. So the trapping energy is given as 0. A large polaron, wider than the cell, isn't ruled out."]}, "run_times": {"this_property": ["Our DFT code, r²SCAN single point (8 atoms, 147 k-points): 4 s on 4 vCPUs (Intel Xeon 6975P-C).", "Our DFT code, r²SCAN DFPT Γ-point phonons, permittivity and Born charges with their ground state (8 atoms, 243 k-points, 576-point k-mesh for the density and further k-points of its own for the field's response): 21 s on 16 vCPUs (AMD EPYC).", "pydefect, finite-size charge corrections: 3 s on 4 vCPUs (Intel Xeon)."]}}